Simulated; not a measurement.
{"formula": "HfZrO", "space_group": "P2_1/c", "property": "Bader charges", "method": {"name": "r²SCAN, with Bader's analysis of the density", "program": "our DFT code", "known_error": "In our tests on over 100 crystals, our DFT code's and VASP's mean charges of an element differed by 0.01 e in the median, and by about 0.3 e at most, in perchlorates, where our DFT code's match a calculation with all the electrons."}, "notes": ["A Bader charge is not an oxidation state: in a salt it's usually smaller, and in an alloy it also counts how the atoms share the space.", "Our own script averages the atoms' charges, and gives any maximum of the density on a bond between two like atoms of a non-metal or metalloid to those atoms.", "Electrons between the atoms, as in an electride, count as an atom's unless the density has a maximum there.", "The values leave out spin–orbit coupling."], "structure": {"cell": {"a": 5.558, "b": 5.154, "c": 6.52, "beta": 90.32}, "sites": [["Hf", "4e", 0.0812, 0.2402, 0.375], ["Zr", "4e", 0.417, 0.7456, 0.8734], ["O", "4e", 0.2436, 0.0015, 0.1201]], "relaxed_in": "r²SCAN", "starting_structure": "a calculated one from the Alexandria database"}, "values": {"mean_charges_e": {"Hf": 0.67, "Zr": 0.83, "O": -1.5}, "mean_basin_volumes_Å3": {"Hf": 18.7, "Zr": 17.7, "O": 10.3}}, "ground_state": {"method": "r²SCAN", "program": "our DFT code", "energy_above_hull_meV_per_atom": 23, "magnetic_order": "none"}, "run_times": {"this_property": ["Our DFT code, r²SCAN single point with Bader charges (12 atoms, 490 k-points): 22 s on 16 vCPUs (AMD EPYC)."]}}